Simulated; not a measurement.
{"formula": "Ta2Pd3Pt4", "space_group": "C2/m", "property": "orbital make-up of the electronic states", "method": {"name": "r²SCAN, with Löwdin's projections of the states", "program": "our DFT code", "known_error": "In our tests on 61 crystals, our DFT code and VASP agreed within 0.05 eV on a centre and 1 point on a share nine times in ten, but another choice of orbitals often changes a share by 10 to 60% of itself, and typically moves a centre by 0.1 eV, or by 0.3 for an early metal's d and 0.7 for a metal's p."}, "notes": ["Our DFT code projects the states on free atoms' orbitals, made orthogonal by Löwdin's method, and our own script averages over energy, so counts and shares are approximate.", "A shell's centre is the mean energy of the middle 80% of its filled states, over all its element's atoms, and its marks are the means around their 10% and 90% points. Its count includes its share of the bonds, so a formally empty shell has one too.", "Energies are from the Fermi level, and states are counted down to −12 eV, or −17 for Ta 5d. A shell may have gaps between its marks, so its centre is a mean and needn't be a level. Weight in a distant band can pull a mark far out, and the centre too.", "Densities of states are of both spins, and are converged to about 5%, except beside narrow peaks and in dips. Those at the Fermi level are averaged over about 0.1 eV, so beside a steep edge they take in its tail.", "The rest of the states lies in shells that aren't named, such as most elements' outer s, or in no orbital, as between the atoms. Most metals' empty p shells aren't projected on, so their neighbours' counts and shares take in part of that weight.", "These states are calculated without spin–orbit coupling, which would split Pt 5d and Ta 5d."], "values": {"filled_shells": {"Ta 5d": {"electrons_per_atom": 3.7, "centre_eV": -3.34, "lower_mark_eV": -6.1, "upper_mark_eV": -0.5}, "Pd 4d": {"electrons_per_atom": 9.2, "centre_eV": -3.29, "lower_mark_eV": -5.7, "upper_mark_eV": -1.1}, "Pt 5d": {"electrons_per_atom": 8.9, "centre_eV": -3.67, "lower_mark_eV": -5.9, "upper_mark_eV": -1.2}}, "states_at_the_fermi_level_per_eV_per_atom": 0.5, "mean_states_per_eV_per_atom_in_ranges_from_the_fermi_level": {"−1.5 to 0 eV": 0.88, "−0.3 to 0 eV": 0.75, "0 to 0.3 eV": 0.46, "0 to 1.5 eV": 0.41}, "shares_at_the_fermi_level_percent": {"Ta 5d": 31, "Pt 5d": 27, "Pd 4d": 19, "the rest": 23}, "states_at_the_fermi_level_per_eV_per_atom_of_its_element": {"Ta 5d": 0.7, "Pd 4d": 0.28, "Pt 5d": 0.31}}, "structure": {"cell": {"a": 8.856, "b": 3.936, "c": 8.359, "beta": 108.11}, "sites": [["Ta", "4i", 0.3308, 0, 0.7726], ["Pd", "2a", 0, 0, 0], ["Pd", "4i", 0.3313, 0, 0.4441], ["Pt", "4i", 0.0013, 0, 0.3276], ["Pt", "4i", 0.3326, 0, 0.1086]], "relaxed_in": "r²SCAN", "starting_structure": "a calculated one from the Alexandria database"}, "ground_state": {"method": "r²SCAN", "program": "our DFT code", "energy_above_hull_meV_per_atom": 34, "magnetic_order": "none"}, "notes_on_the_results": {"notes": ["Within 1.5 eV of the Fermi level the density of states, per eV and atom and averaged over about 0.1 eV, is highest (1.12) at the lower end of that range. Within 1.5 eV of the Fermi level it is lowest (0.27) at +0.90 eV."]}, "run_times": {"this_property": ["Our DFT code, r²SCAN single point with density of states (9 atoms, 500 k-points, 2,916-point k-mesh for the density of states): 53 s on 16 vCPUs (AMD EPYC)."]}}